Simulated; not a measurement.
{"series": "CH3CH(CH3)O* → CH3CHCH3* + O*, on the clean faces of conductors", "what_changes": "the face", "about": "These values are gathered from the members' own records, and the series may have further members that aren't given here. A pair of members is compared in the methods that have both. The methods disagree on it if two put it in opposite orders, each by more than any stated margin, and it's otherwise too close to tell if one is within that margin. Signs are counted likewise. A percentage is null where the mean size is within the margin. Agreement between methods doesn't show that they're right.", "quantities": [{"quantity": "the reaction's energy, in eV", "methods_and_checks": ["Plane-wave PAW DFT. rev-vdW-DF2 made the structures and vibrations, from starts that learned potentials proposed, and r²SCAN+rVV10, optB88-vdW and RPBE are single points on those structures. optB88-vdW is close kin to rev-vdW-DF2, so their agreement shows little, and RPBE has no dispersion, so it binds large fragments too weakly. A star marks what is adsorbed. Each fragment is alone in its cell on a clean face, where a film that grows is crowded and rough. Energies are electronic, with no zero-point energy unless they say so. Against 9 binding energies of H, O and small molecules on Ru, Rh and Ir, derived from measurements, the mean absolute error was 0.33 eV (29% of the mean size) in rev-vdW-DF2, 0.49 (43%) in r²SCAN+rVV10, 0.33 (29%) in optB88-vdW and 0.29 (25%) in RPBE. In rev-vdW-DF2, all of them were too strong. RPBE's error is mostly that of NH₃ and two alkanes, which it binds too weakly or not at all. In rev-vdW-DF2, 7 differences between them of over 0.2 eV (0.61 on average) were 25% off, and 100% had the right sign. So rev-vdW-DF2 missed our pass mark (0.2 eV and 25%, with differences under 50% off and 85% right in sign). Trends between faces are barely tested. No measured case had a halogen, a precursor or a large ligand, or was on Mo or a compound."], "members": [{"member": "Al₃Ti(110)", "rev-vdW-DF2": -0.67, "r²SCAN+rVV10": -0.62, "optB88-vdW": -0.78, "RPBE": -0.55}, {"member": "C54-TiSi₂(111)", "rev-vdW-DF2": -0.67, "r²SCAN+rVV10": -0.71, "optB88-vdW": -0.68, "RPBE": -0.61}, {"member": "C54-TiSi₂(131)", "rev-vdW-DF2": -0.91, "r²SCAN+rVV10": -1.08, "optB88-vdW": -0.9, "RPBE": -0.53}, {"member": "TiN(100)", "rev-vdW-DF2": 0.35, "r²SCAN+rVV10": 0.13, "optB88-vdW": 0.2, "RPBE": 0.31}, {"member": "Ti₅Si₃(0001)", "note": "CH3CH(CH3)O* has no spin in r²SCAN+rVV10, which would make the slab a stronger magnet. Its energy includes rev-vdW-DF2's change with spin less the clean slab's, of -0.03 eV. CH3CH(CH3)O* had the program's warning on its electronic state: unconfirmed state. CH3CHCH3* has no spin in r²SCAN+rVV10, which would make the slab a stronger magnet. Its energy includes rev-vdW-DF2's change with spin less the clean slab's, of -0.03 eV. CH3CHCH3* had the program's warning on its electronic state: changed order, unconfirmed state. O* has no spin in r²SCAN+rVV10, which would make the slab a stronger magnet. Its energy includes rev-vdW-DF2's change with spin less the clean slab's, of -0.02 eV. O* had the program's warning on its electronic state: unconfirmed state. O* has an atom of O sunk below the slab's outer ones, and lies 0.24 eV in rev-vdW-DF2 under its lowest pose without that. Sites under a face weren't sought, so another face's or fragment's may have been missed.", "rev-vdW-DF2": -2.36, "r²SCAN+rVV10": -2.42, "optB88-vdW": -2.32, "RPBE": -1.71}, {"member": "γ-TiAl(110)", "rev-vdW-DF2": -0.85, "r²SCAN+rVV10": -0.81, "optB88-vdW": -0.95, "RPBE": -0.71}], "agreement": {"margin": 0.05, "all methods but RPBE": {"on_each_member's_sign": {"agree": 6, "disagree": 0}, "on_each_pair's_order": {"agree": 13, "disagree": 1, "too_close_to_tell": 1}}, "all methods": {"on_each_member's_sign": {"agree": 6, "disagree": 0}, "on_each_pair's_order": {"agree": 11, "disagree": 3, "too_close_to_tell": 1}}, "r²SCAN+rVV10 against rev-vdW-DF2": {"on_each_member's_sign": {"agree": 6, "disagree": 0}, "on_each_pair's_order": {"agree": 14, "disagree": 0, "too_close_to_tell": 1}, "mean_difference": -0.0667, "mean_absolute_difference_as_percent_of_the_mean_size": 10.0, "mean_absolute_difference_in_changes_between_members_as_percent_of_their_mean_size": 13.8}, "optB88-vdW against rev-vdW-DF2": {"on_each_member's_sign": {"agree": 6, "disagree": 0}, "on_each_pair's_order": {"agree": 13, "disagree": 0, "too_close_to_tell": 2}, "mean_difference": -0.0533, "mean_absolute_difference_as_percent_of_the_mean_size": 7.2, "mean_absolute_difference_in_changes_between_members_as_percent_of_their_mean_size": 9.7}, "RPBE against rev-vdW-DF2": {"on_each_member's_sign": {"agree": 6, "disagree": 0}, "on_each_pair's_order": {"agree": 11, "disagree": 2, "too_close_to_tell": 2}, "mean_difference": 0.218, "mean_absolute_difference_as_percent_of_the_mean_size": 23.9, "mean_absolute_difference_in_changes_between_members_as_percent_of_their_mean_size": 30.7}}}, {"quantity": "the barrier, as the rise from the reactants to the highest of them, the top and the products, in eV", "methods_and_checks": ["Plane-wave PAW DFT. rev-vdW-DF2 made the structures and vibrations, from starts that learned potentials proposed, and r²SCAN+rVV10, optB88-vdW and RPBE are single points on those structures. optB88-vdW is close kin to rev-vdW-DF2, so their agreement shows little, and RPBE has no dispersion, so it binds large fragments too weakly. A star marks what is adsorbed. Each fragment is alone in its cell on a clean face, where a film that grows is crowded and rough. Energies are electronic, with no zero-point energy unless they say so. Against 15 barriers of small molecules on Ru, Rh, Ir and NiAl, derived from measurements (three are those of functionals that match molecular beams, one of them RPBE), the mean absolute error was 0.41 eV (46% of the mean size) in rev-vdW-DF2, 0.50 (55%) in r²SCAN+rVV10, 0.35 (39%) in optB88-vdW and 0.16 (18%) in RPBE. On average rev-vdW-DF2 put the 7 from the gas 0.56 eV (77%) too low, the 5 splittings on the surface 0.29 eV (31%) too low and the 3 recombinations 0.28 eV (22%) too high. In rev-vdW-DF2, 29 differences between them of over 0.2 eV (0.87 on average) were 58% off, and 86% had the right sign. So rev-vdW-DF2 missed our pass mark (0.2 eV and 25%, with differences under 50% off and 85% right in sign). RPBE met it. Trends between faces are barely tested. No measured case had a halogen, a precursor or a large ligand, or was on Mo or a silicide."], "members": [{"member": "Al₃Ti(110)", "rev-vdW-DF2": 0.72, "r²SCAN+rVV10": 0.82, "optB88-vdW": 0.66, "RPBE": 0.93}, {"member": "C54-TiSi₂(111)", "rev-vdW-DF2": 1.03, "r²SCAN+rVV10": 1.08, "optB88-vdW": 0.97, "RPBE": 1.24}, {"member": "C54-TiSi₂(131)", "rev-vdW-DF2": 1.04, "r²SCAN+rVV10": 0.93, "optB88-vdW": 1.03, "RPBE": 1.34}, {"member": "TiN(100)", "rev-vdW-DF2": 1.81, "r²SCAN+rVV10": 1.75, "optB88-vdW": 1.7, "RPBE": 1.56}, {"member": "Ti₅Si₃(0001)", "note": "CH3CH(CH3)O* has no spin in r²SCAN+rVV10, which would make the slab a stronger magnet. Its energy includes rev-vdW-DF2's change with spin less the clean slab's, of -0.03 eV. CH3CH(CH3)O* had the program's warning on its electronic state: unconfirmed state. CH3CHCH3* has no spin in r²SCAN+rVV10, which would make the slab a stronger magnet. Its energy includes rev-vdW-DF2's change with spin less the clean slab's, of -0.03 eV. CH3CHCH3* had the program's warning on its electronic state: changed order, unconfirmed state. O* has no spin in r²SCAN+rVV10, which would make the slab a stronger magnet. Its energy includes rev-vdW-DF2's change with spin less the clean slab's, of -0.02 eV. O* had the program's warning on its electronic state: unconfirmed state. O* has an atom of O sunk below the slab's outer ones, and lies 0.24 eV in rev-vdW-DF2 under its lowest pose without that. Sites under a face weren't sought, so another face's or fragment's may have been missed. The top has no spin in r²SCAN+rVV10, which would make the slab a stronger magnet. Its energy includes rev-vdW-DF2's change with spin less the clean slab's, of -0.08 eV. The top had the program's warning on its electronic state: unconfirmed state.", "rev-vdW-DF2": 0.7, "r²SCAN+rVV10": 0.84, "optB88-vdW": 0.67, "RPBE": 0.61}, {"member": "γ-TiAl(110)", "rev-vdW-DF2": 0.93, "r²SCAN+rVV10": 1.02, "optB88-vdW": 0.88, "RPBE": 1.09}], "agreement": {"margin": 0.05, "all methods but RPBE": {"on_each_member's_sign": {"agree": 6, "disagree": 0}, "on_each_pair's_order": {"agree": 12, "disagree": 2, "too_close_to_tell": 1}}, "all methods": {"on_each_member's_sign": {"agree": 6, "disagree": 0}, "on_each_pair's_order": {"agree": 12, "disagree": 2, "too_close_to_tell": 1}}, "r²SCAN+rVV10 against rev-vdW-DF2": {"on_each_member's_sign": {"agree": 6, "disagree": 0}, "on_each_pair's_order": {"agree": 12, "disagree": 1, "too_close_to_tell": 2}, "mean_difference": 0.035, "mean_absolute_difference_as_percent_of_the_mean_size": 8.8, "mean_absolute_difference_in_changes_between_members_as_percent_of_their_mean_size": 26.8}, "optB88-vdW against rev-vdW-DF2": {"on_each_member's_sign": {"agree": 6, "disagree": 0}, "on_each_pair's_order": {"agree": 13, "disagree": 0, "too_close_to_tell": 2}, "mean_difference": -0.0533, "mean_absolute_difference_as_percent_of_the_mean_size": 5.1, "mean_absolute_difference_in_changes_between_members_as_percent_of_their_mean_size": 9.1}, "RPBE against rev-vdW-DF2": {"on_each_member's_sign": {"agree": 6, "disagree": 0}, "on_each_pair's_order": {"agree": 13, "disagree": 0, "too_close_to_tell": 2}, "mean_difference": 0.09, "mean_absolute_difference_as_percent_of_the_mean_size": 19.6, "mean_absolute_difference_in_changes_between_members_as_percent_of_their_mean_size": 56.0}}}]}